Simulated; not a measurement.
{"formula": "Na3Sr3SbP2", "space_group": "P-62m", "property": "refractive index and optical absorption", "method": {"name": "r²SCAN+rVV10 by independent particles, moved to HSE06's gap, without excitons, local fields, phonons or spin–orbit coupling", "program": "dft", "known_error": "In our tests on 54 crystals with direct gaps over 1.2 eV, it missed the refractive index measured below the gap by 3% on average, while Abbe numbers were about a quarter too high, and absorption near the edge was often only half the measured."}, "notes": ["If p, d or f levels of Sb form a band edge, spin–orbit coupling mixes them, which can brighten a weak or forbidden transition, though not one that parity forbids, and can shrink the spread between polarisations.", "The onsets share the error of HSE06's gap. In our tests on 150 semiconductors to which it gave 1 to 4 eV, HSE06 missed the measured gap by 0.3 eV on average, and was up to about 1 eV too narrow in ionic ones.", "The remaining notes are on the crystal's structure and ground state.", "The gap in r²SCAN+rVV10 is typically 20 to 30% too narrow, by our tests."], "caution": "Some of these results are doubtful; see the notes after them.", "values": {"refractive_index_at_long_wavelengths": 2.71, "electronic_permittivity": 7.34, "refractive_index_at_589_nm": 3.29, "refractive_index_at_589_nm_by_polarisation": {"across c": 3.23, "along c": 3.41}, "birefringence_at_long_wavelengths": 0.041, "birefringence_at_589_nm": 0.184, "abbe_number": null, "onset_of_direct_absorption_at_1_per_μm_eV": 2.02, "onset_above_band_gap_eV": 0.47, "onset_of_direct_absorption_at_10_per_μm_eV": 2.62, "direct_absorption_at_589_nm_per_μm": 2.4, "efficiency_of_an_ideal_solar_cell_0.5_μm_thick_by_direct_absorption_percent": 17.5}, "structure": {"cell": {"a": 7.796, "c": 4.607}, "sites": [["Na", "3f", 0.2542, 0, 0], ["Sr", "3g", 0.5678, 0, 0.5], ["Sb", "1b", 0, 0, 0.5], ["P", "2c", "1/3", "2/3", 0]], "relaxed_in": "r²SCAN+rVV10", "starting_structure": "a calculated one from the Open Quantum Materials Database"}, "ground_state": {"method": "r²SCAN+rVV10", "program": "dft", "energy_above_hull_meV_per_atom": 20, "magnetic_order": "none"}, "notes_on_the_results": {"notes": ["Every transition is moved up by 0.20 eV, which makes the least direct gap 1.56 eV, as in HSE06. That is also its band gap.", "The transition across r²SCAN+rVV10's least direct gap, at Γ, is weak: its Kane energy 2|p|²/m is 0.21 eV, as a mean over polarisations (0.00 across c and 0.64 along c). The first transition at that point whose mean Kane energy is 1 eV or more lies 0.45 eV higher.", "Direct absorption that is under 1 per μm, but can still matter in a thick piece, begins at the least direct gap of 1.56 eV.", "Some polarisation reaches 1 per μm at 2.00 eV, and at 2.37 eV all of them do, a spread of 0.37 eV. By axis, it is first reached at 2.37 eV across c and 2.00 eV along c.", "Up to 9 eV, the mean ε₂, smoothed by 0.1 eV, has a peak of 18 at 3.6 eV.", "Light of 589 nm lies above the direct gap, so the index there is the real part of a complex one, which we haven't tested and which can change fast with the wavelength. The mean index rises by 0.5065 from 656 to 486 nm, for an Abbe number of 4.5, which doesn't count, since the crystal absorbs at or near those wavelengths.", "Sunlight (AM1.5G) offers 27.0 mA/cm² above the band gap of 1.56 eV, of which a film 500 nm thick on a mirror, with no reflection at its front, absorbs 15.3. With only the radiative loss of a perfect absorber with that gap, a film's efficiency would be 17.5%.", "Spin–orbit coupling, which is left out, narrows the least direct gap by 0.06 eV, and may move the onsets by as much."]}, "run_times": {"this_property": ["HSE06 single point with band energies (9 atoms, 96 k-points, bands at 1 k-point): 24 s on 16 vCPUs (Intel Xeon).", "r²SCAN+rVV10 single point with independent-particle optics (9 atoms, 96 k-points, 100 bands, k·p interpolation between the k-points): 44 s on 4 vCPUs (Intel Xeon).", "r²SCAN+rVV10 single point with independent-particle optics (9 atoms, 96 k-points, 1 k-point for the optics, 30 empty bands): 32 s on 4 vCPUs (Intel Xeon).", "Together these used 11 vCPU-minutes."]}}